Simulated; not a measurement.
{"formula": "AlICl6", "space_group": "P2_1", "property": "point defect", "of": {"defect": "Ga on Al's site"}, "method": {"name": "r²SCAN+rVV10 supercell at one k-point, searched from several starting structures in PBEsol, corrected for its size, and set against HSE06's band edges", "program": "VASP 6.6.1, with our DFT code for the band edges and the permittivity, and pydefect 0.10.1 for the correction", "known_error": "This sort of defect wasn't checked systematically, but donors' levels deeper than 0.1 eV were 0.4 eV from measured ones on average, and anion vacancies' 0.6 eV; formation energies were 0.5 eV off for Schottky and Frenkel pairs, nearly all in halides, and a like calculation of neutral oxygen vacancies was 0.8 eV off."}, "notes": ["Charges from +2 to −4 were calculated, in a supercell of 48 atoms whose images lie 9.8 Å apart. There, at one k-point, VASP relaxed 22 defect structures with PBEsol, and then, with r²SCAN+rVV10, the best at each charge that the defect held. A relaxation stops, often at its first step in the second functional, once it is predicted to gain under 4 meV more in the first or 8 meV in the second, and that gain is counted. One that runs out of steps may have up to 50 meV left. The size correction (after Kumagai and Oba) uses a static permittivity of 4.1 to 7.1 by axis.", "An electron that might trap itself beside it wasn't sought. Only the nearest neighbours are listed, so longer bonds may be left out.", "The remaining notes are on the crystal's structure and ground state.", "The gap of a halide in r²SCAN+rVV10 is typically 25 to 35% too narrow, by our tests.", "With spin–orbit coupling a gap in r²SCAN+rVV10 is usually too narrow, so it needn't be nearer the real one than the gap without."], "caution": "Some of these results are doubtful; see the notes after them.", "structure": {"cell": {"a": 6.052, "b": 10.849, "c": 6.981, "beta": 97.88}, "sites": [["Al", "2a", 0.0867, 0, 0.0215], ["I", "2a", 0.4856, 0.3422, 0.3062], ["Cl", "2a", 0.1888, 0.1272, 0.8224], ["Cl", "2a", 0.1932, 0.8138, 0.9521], ["Cl", "2a", 0.1998, 0.04, 0.315], ["Cl", "2a", 0.2005, 0.3868, 0.4915], ["Cl", "2a", 0.2778, 0.4924, 0.0007], ["Cl", "2a", 0.3053, 0.714, 0.4681]], "relaxed_in": "r²SCAN+rVV10", "starting_structure": "a measured one from the Crystallography Open Database"}, "values": {"stable_charges": null, "transition_levels": null, "formation_energy_with_fermi_level_at_valence_band_top_eV": null, "formation_energy_with_fermi_level_in_mid_gap_eV": null}, "ground_state": {"method": "r²SCAN+rVV10", "program": "our DFT code", "energy_above_hull_meV_per_atom": 9, "magnetic_order": "none"}, "notes_on_the_results": {"notes": ["The band edges are HSE06's, by our DFT code, 3.4 eV apart. Aligned by the mean electrostatic potential, HSE06's valence-band top lies 0.61 eV below r²SCAN+rVV10's, and its conduction-band bottom 0.29 eV above r²SCAN+rVV10's, whose gap is 2.52 eV with the supercell's settings. These values leave out spin–orbit coupling, which narrows the ground state's gap by 0.12 eV. Unless it is said below, a deep level stays put while those edges move, so its depth changes by that edge's shift.", "The defect's levels aren't settled, since at a charge of −3 and −4 the whole cell rearranged. Started from the same rearrangement, the perfect supercell gains nothing that matters in PBEsol, so the rearrangement is the defect's own, and reaches too far for this cell.", "The study goes on without counting those runs of the defect, so none of the numbers below is settled. That leaves no calculated state at a charge of −3 and −4, though one there may be stable. It may lie far lower, so any formation energy below may be far too high, and any charge beyond those that were calculated is a guess. As the Fermi level rises through the gap, the defect's charge goes from +1 to 0, then −1, then −2. (+1/0) lies 0.28 eV above the valence-band top and 3.14 eV below the conduction-band bottom: its hole traps itself on and around one I (one with 4 Cl neighbours). That comes from the closed shell's own orbital, counted from the band edge, which avoids the self-interaction that spreads such a carrier. This level moves with that edge, so HSE06's shift is no part of its depth. In our tests a carrier that spreads this far over its neighbours came out 0.2 to 0.3 eV too deep in a cell of the usual size. This study doesn't try the perfect crystal, which may trap a hole as deeply by itself. (0/−1) lies 2.47 eV above the valence-band top and 0.95 eV below the conduction-band bottom. (−1/−2) lies 2.50 eV above the valence-band top and 0.92 eV below the conduction-band bottom.", "At a charge of 0, it has 4 Cl at 2.16 to 2.25 Å, where Al had 4 Cl at 2.11 to 2.19 Å. At a charge of −1, with one unpaired electron and 92% of the atoms' spin on one I and two Cl, it has 4 Cl at 2.14 to 2.23 Å, where Al had 4 Cl at 2.11 to 2.19 Å, and one Cl atom has moved 0.7 Å away from the defect's site. At a charge of −2, it has 4 Cl at 2.14 to 2.30 Å, where Al had 4 Cl at 2.11 to 2.19 Å, and lies 0.3 Å off the site, and one I atom has moved 1.2 Å away from the defect's site. At a charge of +1 the defect has the trapped hole. 42% of its orbital is on one I, with 43% in all on three Cl nearby. The I's 4 bonds to Cl, of 2.33 to 2.84 Å, shorten by between 0.02 and 0.12 Å. The I moves 0.21 Å relative to those neighbours.", "Formation energy, not settled: −0.04 eV with the Fermi level in mid-gap (−0.33 eV at the valence-band top and −1.92 eV at the conduction-band bottom), under the conditions of growth that favour the defect most, with chemical potentials, counted from the elements at 0 K, of −5.26 eV for Ga and −7.06 eV for Al, in equilibrium with I₂ gas at 1000 K and 1 bar, solid AlCl₃ from the Materials Project and solid GaICl₆ (structure by analogy). By these energies the crystal can't form from Cl₂ and I₂ at 1000 K and 1 bar (−1.20 eV for Cl and −1.06 eV for I), so, of the growths that its competing phases allow, the one that needs the least of those gases is taken, whether or not it is the best. Where the energy is below zero, the defect would form until it had moved the Fermi level. These energies put the crystal 9 meV per atom above its competing phases, which is within the functional's error, so the chemical potentials are those at which those phases coexist.", "At a charge of −1 the defect can capture a hole from the valence-band top, which frees 2.47 eV. Its luminescence isn't settled, since with the atoms held the charge of 0 didn't stay on the defect, so these numbers are only for information. The atoms then move, by 10.7 amu^½ Å in mass-weighted distance, and give 1.58 eV to phonons, so the emission peaks at 0.89 eV. Of that relaxation, 0.12 eV is the correction for the cell's size, mostly for the ions' polarisation beyond it. The motion and its forces are only those within the cell. By the forces that set off that motion, the phonons' mean energy is 13 meV, and so the Huang–Rhys factor is 126. That makes the band 0.33 eV wide at half its height in the cold, and 0.68 eV at 300 K. The two states' parabolas cross 0.12 eV up, which is the classical barrier to capture without light. Any error in HSE06's gap passes into these energies.", "At a charge of −2, −3 and −4 at least one starting structure didn't settle, or rearranged the whole cell, and is left out.", "These further numbers aren't settled. States at a charge of −3 and −4 aren't counted, since the whole cell rearranged. If they are counted, then by r²SCAN+rVV10's own states, at +1, 0, −1, −2, −3 and −4, without the trapped one, (−2/−4) lies 0.90 eV below the conduction-band bottom, and the uncounted state at a charge of −3 misses being stable by 0.14 eV."]}, "run_times": {"this_property": ["Our DFT code, r²SCAN single point (16 atoms, 24 k-points): 13 s on 4 vCPUs (Intel Xeon).", "Our DFT code, r²SCAN single point (16 atoms, 90 k-points): 26 s on 16 vCPUs (Intel Xeon).", "Our DFT code, r²SCAN single point with band energies (16 atoms, 24 k-points, bands at 79 k-points): 21 s on 16 vCPUs (Intel Xeon).", "Our DFT code, r²SCAN single point with band energies, 2 runs (16 atoms): 25 s (48 k-points, bands at 4 k-points) and 28 s (24 k-points, bands at 15 k-points) on 4 vCPUs (Intel Xeon).", "Our DFT code, HSE06 single point with band energies (16 atoms, 24 k-points, bands at 3 k-points): 2.2 min on 16 vCPUs (Intel Xeon).", "Our DFT code, r²SCAN DFPT Γ-point phonons, permittivity and Born charges with their ground state (16 atoms, 40 k-points, 192-point k-mesh for the field's response in a reduced basis): 22 min on 16 vCPUs (Intel Xeon).", "pydefect, finite-size charge corrections, 29 runs: 2 to 4 s each on 4 vCPUs, summing to 70 s.", "Its runs, timed or not, include those on the perfect crystal, and any on an element, but not those behind its hull of competing phases."]}}